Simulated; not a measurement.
{"series": "Fluorite oxides with 1 Y on cation sites and 1 Ta on cation sites, in a cell of 32 formula units, stress-free", "what_changes": "the host", "about": "These values are gathered from the members' own records, and the series may have further members that aren't given here. A pair of members is compared in the methods that have both. The methods disagree on it if two put it in opposite orders, each by more than any stated margin, and it's otherwise too close to tell if one is within that margin. Signs are counted likewise. A percentage is null where the mean size is within the margin. Agreement between methods doesn't show that they're right.", "quantities": [{"quantity": "the monoclinic (P2₁/c) phase's energy over the polar phase's, in meV per formula unit", "methods_and_checks": ["DFT, from structures that the learned potential PET-MAD proposed. Each semilocal functional has its own relaxations, and any other method is a single point on those of r²SCAN+rVV10. The nearest checks against measurements follow, for r²SCAN+rVV10. The tetragonal phase's energy over the monoclinic's at 0 K, against the heats of that change in hot HfO2 and ZrO2: 28% too high on 2 values (mark 30%); the change is 98% off. This missed our marks. Whether the dopants with which one lab found a high remanent polarisation (Y, La, Sr, Ba, Nd, Sm and Er) favour polar over monoclinic HfO2, at 6.25%, more than those with a low one (Al, Ga, In, Mg, Co and Ni): 42 of 42 pairs go the right way. This met our marks. The order within either group wasn't tested. Which way HfO2's phases move with more Y, Sr, Ba, Mg or Ce, against experiment: 5 of 6 go the right way. This met our marks. The wrong one is Mg's."], "members": [{"member": "Hf0.5Zr0.5O2", "r²SCAN+rVV10": -35.7, "r²SCAN": -52.1, "PBEsol": -53.2, "LDA": -41.2, "HSE06": -61.6}, {"member": "HfO2", "r²SCAN+rVV10": -40.7, "r²SCAN": -57.8, "PBEsol": -57.5, "LDA": -46.4, "HSE06": -65.6}, {"member": "ZrO2", "r²SCAN+rVV10": -31.6, "r²SCAN": -47.3, "PBEsol": -50.0, "LDA": -37.1, "HSE06": -58.6}], "agreement": {"margin": 2.0, "all methods": {"on_each_member's_sign": {"agree": 3, "disagree": 0}, "on_each_pair's_order": {"agree": 3, "disagree": 0}}, "r²SCAN against r²SCAN+rVV10": {"on_each_member's_sign": {"agree": 3, "disagree": 0}, "on_each_pair's_order": {"agree": 3, "disagree": 0}, "mean_difference": -16.4, "mean_absolute_difference_as_percent_of_the_mean_size": 45.6, "mean_absolute_difference_in_changes_between_members_as_percent_of_their_mean_size": 15.4}, "PBEsol against r²SCAN+rVV10": {"on_each_member's_sign": {"agree": 3, "disagree": 0}, "on_each_pair's_order": {"agree": 3, "disagree": 0}, "mean_difference": -17.6, "mean_absolute_difference_as_percent_of_the_mean_size": 48.8, "mean_absolute_difference_in_changes_between_members_as_percent_of_their_mean_size": 17.6}, "LDA against r²SCAN+rVV10": {"on_each_member's_sign": {"agree": 3, "disagree": 0}, "on_each_pair's_order": {"agree": 3, "disagree": 0}, "mean_difference": -5.57, "mean_absolute_difference_as_percent_of_the_mean_size": 15.5, "mean_absolute_difference_in_changes_between_members_as_percent_of_their_mean_size": 2.2}, "HSE06 against r²SCAN+rVV10": {"on_each_member's_sign": {"agree": 3, "disagree": 0}, "on_each_pair's_order": {"agree": 3, "disagree": 0}, "mean_difference": -25.9, "mean_absolute_difference_as_percent_of_the_mean_size": 72.0, "mean_absolute_difference_in_changes_between_members_as_percent_of_their_mean_size": 23.1}}}, {"quantity": "the tetragonal (P4₂/nmc) phase's energy over the polar phase's, in meV per formula unit", "methods_and_checks": ["DFT, from structures that the learned potential PET-MAD proposed. Each semilocal functional has its own relaxations, and any other method is a single point on those of r²SCAN+rVV10. The nearest checks against measurements follow, for r²SCAN+rVV10. The tetragonal phase's energy over the monoclinic's at 0 K, against the heats of that change in hot HfO2 and ZrO2: 28% too high on 2 values (mark 30%); the change is 98% off. This missed our marks. Whether the dopants with which one lab found a high remanent polarisation (Y, La, Sr, Ba, Nd, Sm and Er) favour polar over monoclinic HfO2, at 6.25%, more than those with a low one (Al, Ga, In, Mg, Co and Ni): 42 of 42 pairs go the right way. This met our marks. The order within either group wasn't tested. Which way HfO2's phases move with more Y, Sr, Ba, Mg or Ce, against experiment: 5 of 6 go the right way. This met our marks. The wrong one is Mg's."], "members": [{"member": "Hf0.5Zr0.5O2", "r²SCAN+rVV10": 48.4, "r²SCAN": 50.4, "PBEsol": 45.8, "LDA": 34.9, "HSE06": 49.1}, {"member": "HfO2", "note": "Its own record lists a doubt. Of the Hf and Zr that could have eight bonds in the tetragonal cell, fewer keep them in r²SCAN (67%) than in r²SCAN+rVV10 (100%). So that cell has distorted there, and part of the difference between the functionals is one of structure.", "r²SCAN+rVV10": 72.4, "PBEsol": 67.3, "LDA": 60.8, "HSE06": 68.1}, {"member": "ZrO2", "r²SCAN+rVV10": 24.0, "r²SCAN": 27.3, "PBEsol": 23.7, "LDA": 8.3, "HSE06": 29.1}]}, {"quantity": "the polar phase's gap, in eV", "methods_and_checks": ["DFT, from structures that the learned potential PET-MAD proposed. Each semilocal functional has its own relaxations, and any other method is a single point on those of r²SCAN+rVV10. The gap counts a defect's level. The nearest checks against measurements follow. The HSE06 gap, against a film of Hf0.5Zr0.5O2: 6% too high on 1 value (mark 10%). This met our marks."], "members": [{"member": "Hf0.5Zr0.5O2", "r²SCAN+rVV10": 4.2, "r²SCAN": 4.22, "PBEsol": 3.7, "LDA": 3.7, "HSE06": 5.34}, {"member": "HfO2", "r²SCAN+rVV10": 4.22, "r²SCAN": 4.23, "PBEsol": 3.72, "LDA": 3.71, "HSE06": 5.36}, {"member": "ZrO2", "r²SCAN+rVV10": 4.14, "r²SCAN": 4.15, "PBEsol": 3.64, "LDA": 3.63, "HSE06": 5.26}], "agreement": {"margin": 0.03, "all methods": {"on_each_member's_sign": {"agree": 3, "disagree": 0}, "on_each_pair's_order": {"agree": 2, "disagree": 0, "too_close_to_tell": 1}}, "r²SCAN against r²SCAN+rVV10": {"on_each_member's_sign": {"agree": 3, "disagree": 0}, "on_each_pair's_order": {"agree": 2, "disagree": 0, "too_close_to_tell": 1}, "mean_difference": 0.0133, "mean_absolute_difference_as_percent_of_the_mean_size": 0.3, "mean_absolute_difference_in_changes_between_members_as_percent_of_their_mean_size": 12.5}, "PBEsol against r²SCAN+rVV10": {"on_each_member's_sign": {"agree": 3, "disagree": 0}, "on_each_pair's_order": {"agree": 2, "disagree": 0, "too_close_to_tell": 1}, "mean_difference": -0.5, "mean_absolute_difference_as_percent_of_the_mean_size": 11.9, "mean_absolute_difference_in_changes_between_members_as_percent_of_their_mean_size": 0.0}, "LDA against r²SCAN+rVV10": {"on_each_member's_sign": {"agree": 3, "disagree": 0}, "on_each_pair's_order": {"agree": 2, "disagree": 0, "too_close_to_tell": 1}, "mean_difference": -0.507, "mean_absolute_difference_as_percent_of_the_mean_size": 12.1, "mean_absolute_difference_in_changes_between_members_as_percent_of_their_mean_size": 12.5}, "HSE06 against r²SCAN+rVV10": {"on_each_member's_sign": {"agree": 3, "disagree": 0}, "on_each_pair's_order": {"agree": 2, "disagree": 0, "too_close_to_tell": 1}, "mean_difference": 1.13, "mean_absolute_difference_as_percent_of_the_mean_size": 27.1, "mean_absolute_difference_in_changes_between_members_as_percent_of_their_mean_size": 25.0}}}, {"quantity": "the barrier to uniform reversal by the tetragonal structure, in meV per formula unit", "methods_and_checks": ["DFT, from structures that the learned potential PET-MAD proposed. Each semilocal functional has its own relaxations, and any other method is a single point on those of r²SCAN+rVV10. A barrier is its top over the starting state, so it leaves out the larger climb from any lower structure on the way. Barriers have no measured values. The nearest checks against measurements follow, for r²SCAN+rVV10. The steepest slope of a uniform reversal's energy against its polarisation, on the route where it's least, against the coercive fields along c of (111) HfO2 films with Ce, Y or Zr: 7.7 times as large on 5 values (mark 50%). This missed our marks. Films switch by nuclei and moving walls."], "members": [{"member": "Hf0.5Zr0.5O2", "r²SCAN+rVV10": 57.1, "r²SCAN": 56.7, "PBEsol": 54.7, "LDA": 52.4, "HSE06": 54.6}, {"member": "HfO2", "r²SCAN+rVV10": 78.2, "r²SCAN": 76.4, "PBEsol": 73.5, "LDA": 71.9, "HSE06": 72.2}, {"member": "ZrO2", "r²SCAN+rVV10": 39.0, "r²SCAN": 37.6, "PBEsol": 38.7, "LDA": 36.3, "HSE06": 37.9}], "agreement": {"margin": 2.0, "all methods": {"on_each_member's_sign": {"agree": 3, "disagree": 0}, "on_each_pair's_order": {"agree": 3, "disagree": 0}}, "r²SCAN against r²SCAN+rVV10": {"on_each_member's_sign": {"agree": 3, "disagree": 0}, "on_each_pair's_order": {"agree": 3, "disagree": 0}, "mean_difference": -1.2, "mean_absolute_difference_as_percent_of_the_mean_size": 2.1, "mean_absolute_difference_in_changes_between_members_as_percent_of_their_mean_size": 3.6}, "PBEsol against r²SCAN+rVV10": {"on_each_member's_sign": {"agree": 3, "disagree": 0}, "on_each_pair's_order": {"agree": 3, "disagree": 0}, "mean_difference": -2.47, "mean_absolute_difference_as_percent_of_the_mean_size": 4.2, "mean_absolute_difference_in_changes_between_members_as_percent_of_their_mean_size": 11.2}, "LDA against r²SCAN+rVV10": {"on_each_member's_sign": {"agree": 3, "disagree": 0}, "on_each_pair's_order": {"agree": 3, "disagree": 0}, "mean_difference": -4.57, "mean_absolute_difference_as_percent_of_the_mean_size": 7.9, "mean_absolute_difference_in_changes_between_members_as_percent_of_their_mean_size": 9.2}, "HSE06 against r²SCAN+rVV10": {"on_each_member's_sign": {"agree": 3, "disagree": 0}, "on_each_pair's_order": {"agree": 3, "disagree": 0}, "mean_difference": -3.2, "mean_absolute_difference_as_percent_of_the_mean_size": 5.5, "mean_absolute_difference_in_changes_between_members_as_percent_of_their_mean_size": 12.5}}}, {"quantity": "the barrier to uniform reversal across the cation planes, in meV per formula unit", "methods_and_checks": ["DFT, from structures that the learned potential PET-MAD proposed. Each semilocal functional has its own relaxations, and any other method is a single point on those of r²SCAN+rVV10. A barrier is its top over the starting state, so it leaves out the larger climb from any lower structure on the way. Barriers have no measured values. The nearest checks against measurements follow, for r²SCAN+rVV10. The steepest slope of a uniform reversal's energy against its polarisation, on the route where it's least, against the coercive fields along c of (111) HfO2 films with Ce, Y or Zr: 7.7 times as large on 5 values (mark 50%). This missed our marks. Films switch by nuclei and moving walls."], "members": [{"member": "Hf0.5Zr0.5O2", "r²SCAN+rVV10": 147.3, "r²SCAN": 160.6, "PBEsol": 150.2, "LDA": 145.4, "HSE06": 179.9}, {"member": "HfO2", "r²SCAN+rVV10": 164.6, "r²SCAN": 178.3, "PBEsol": 164.8, "LDA": 160.1, "HSE06": 195.1}, {"member": "ZrO2", "r²SCAN+rVV10": 130.0, "r²SCAN": 143.0, "PBEsol": 135.1, "LDA": 131.4, "HSE06": 164.0}], "agreement": {"margin": 2.0, "all methods": {"on_each_member's_sign": {"agree": 3, "disagree": 0}, "on_each_pair's_order": {"agree": 3, "disagree": 0}}, "r²SCAN against r²SCAN+rVV10": {"on_each_member's_sign": {"agree": 3, "disagree": 0}, "on_each_pair's_order": {"agree": 3, "disagree": 0}, "mean_difference": 13.3, "mean_absolute_difference_as_percent_of_the_mean_size": 9.1, "mean_absolute_difference_in_changes_between_members_as_percent_of_their_mean_size": 2.0}, "PBEsol against r²SCAN+rVV10": {"on_each_member's_sign": {"agree": 3, "disagree": 0}, "on_each_pair's_order": {"agree": 3, "disagree": 0}, "mean_difference": 2.73, "mean_absolute_difference_as_percent_of_the_mean_size": 1.9, "mean_absolute_difference_in_changes_between_members_as_percent_of_their_mean_size": 14.2}, "LDA against r²SCAN+rVV10": {"on_each_member's_sign": {"agree": 3, "disagree": 0}, "on_each_pair's_order": {"agree": 3, "disagree": 0}, "mean_difference": -1.67, "mean_absolute_difference_as_percent_of_the_mean_size": 1.8, "mean_absolute_difference_in_changes_between_members_as_percent_of_their_mean_size": 17.1}, "HSE06 against r²SCAN+rVV10": {"on_each_member's_sign": {"agree": 3, "disagree": 0}, "on_each_pair's_order": {"agree": 3, "disagree": 0}, "mean_difference": 32.4, "mean_absolute_difference_as_percent_of_the_mean_size": 22.0, "mean_absolute_difference_in_changes_between_members_as_percent_of_their_mean_size": 10.1}}}, {"quantity": "the barrier on the lowest free path found, in meV per formula unit", "methods_and_checks": ["DFT, from structures that the learned potential PET-MAD proposed. Each semilocal functional has its own relaxations, and any other method is a single point on those of r²SCAN+rVV10. A barrier is its top over the starting state, so it leaves out the larger climb from any lower structure on the way. On a free path the rows of atoms needn't reverse in step, so its barrier depends on the cell's size. The main method is r²SCAN+rVV10. The other methods have only the saddle that is highest in the main one. Barriers have no measured values. The nearest checks against measurements follow, for r²SCAN+rVV10. The steepest slope of a uniform reversal's energy against its polarisation, on the route where it's least, against the coercive fields along c of (111) HfO2 films with Ce, Y or Zr: 7.7 times as large on 5 values (mark 50%). This missed our marks. Films switch by nuclei and moving walls."], "members": [{"member": "Hf0.5Zr0.5O2", "r²SCAN+rVV10": 51.8, "r²SCAN": 52.1, "PBEsol": 49.3, "LDA": 43.6, "HSE06": 50.7}, {"member": "HfO2", "r²SCAN+rVV10": 58.5, "r²SCAN": 62.5, "PBEsol": 57.4, "LDA": 57.5}, {"member": "ZrO2", "r²SCAN+rVV10": 33.7, "r²SCAN": 33.4, "PBEsol": 33.1, "LDA": 28.4, "HSE06": 33.3}]}, {"quantity": "the polarisation that reverses by the tetragonal structure, in μC/cm²", "methods_and_checks": ["DFT, from structures that the learned potential PET-MAD proposed. Each semilocal functional has its own relaxations, and any other method is a single point on those of r²SCAN+rVV10. The nearest checks against measurements follow, for r²SCAN+rVV10. The polarisation by the tetragonal route, against spontaneous ones inferred from Y-doped HfO2 films: 12% off on 3 values (mark 20%). This met our marks. That polarisation, against √3 times the remanent one of (111) HfO2 films with Ce, Y or Zr: 2.1 times as large on 5 values (mark 20%); the changes are 46% off; 2 of 2 go the right way. This missed our marks. A remanent value counts only the part of a film that is polar and switches."], "members": [{"member": "Hf0.5Zr0.5O2", "r²SCAN+rVV10": 53.4, "r²SCAN": 51.4, "PBEsol": 54.1, "LDA": 56.3}, {"member": "HfO2", "r²SCAN+rVV10": 53.8, "r²SCAN": 51.7, "PBEsol": 54.1, "LDA": 56.6}, {"member": "ZrO2", "r²SCAN+rVV10": 53.3, "r²SCAN": 51.2, "PBEsol": 54.0, "LDA": 56.1}], "agreement": {"margin": 0.3, "all methods": {"on_each_member's_sign": {"agree": 3, "disagree": 0}, "on_each_pair's_order": {"agree": 0, "disagree": 0, "too_close_to_tell": 3}}, "r²SCAN against r²SCAN+rVV10": {"on_each_member's_sign": {"agree": 3, "disagree": 0}, "on_each_pair's_order": {"agree": 1, "disagree": 0, "too_close_to_tell": 2}, "mean_difference": -2.07, "mean_absolute_difference_as_percent_of_the_mean_size": 3.9, "mean_absolute_difference_in_changes_between_members_as_percent_of_their_mean_size": 20.0}, "PBEsol against r²SCAN+rVV10": {"on_each_member's_sign": {"agree": 3, "disagree": 0}, "on_each_pair's_order": {"agree": 0, "disagree": 0, "too_close_to_tell": 3}, "mean_difference": 0.567, "mean_absolute_difference_as_percent_of_the_mean_size": 1.1, "mean_absolute_difference_in_changes_between_members_as_percent_of_their_mean_size": 80.0}, "LDA against r²SCAN+rVV10": {"on_each_member's_sign": {"agree": 3, "disagree": 0}, "on_each_pair's_order": {"agree": 1, "disagree": 0, "too_close_to_tell": 2}, "mean_difference": 2.83, "mean_absolute_difference_as_percent_of_the_mean_size": 5.3, "mean_absolute_difference_in_changes_between_members_as_percent_of_their_mean_size": 20.0}}}, {"quantity": "the polarisation that reverses across the cation planes, in μC/cm²", "methods_and_checks": ["DFT, from structures that the learned potential PET-MAD proposed. Each semilocal functional has its own relaxations, and any other method is a single point on those of r²SCAN+rVV10. The nearest checks against measurements follow, for r²SCAN+rVV10. The polarisation by the tetragonal route, against spontaneous ones inferred from Y-doped HfO2 films: 12% off on 3 values (mark 20%). This met our marks. That polarisation, against √3 times the remanent one of (111) HfO2 films with Ce, Y or Zr: 2.1 times as large on 5 values (mark 20%); the changes are 46% off; 2 of 2 go the right way. This missed our marks. A remanent value counts only the part of a film that is polar and switches."], "members": [{"member": "Hf0.5Zr0.5O2", "r²SCAN+rVV10": 67.5, "r²SCAN": 68.8, "PBEsol": 67.1, "LDA": 66.8}, {"member": "HfO2", "r²SCAN+rVV10": 68.0, "r²SCAN": 69.4, "LDA": 67.4}, {"member": "ZrO2", "r²SCAN+rVV10": 66.7, "r²SCAN": 68.2, "PBEsol": 66.5, "LDA": 66.3}]}]}